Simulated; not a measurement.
{"material": "amorphous SiO₂/largely crystalline HfO₂ with an oxide layer of 50% Cs and 50% Hg", "family": "dipole layers between amorphous silica and largely crystalline hafnia", "design": {"dopant": "Hg", "codopant": "Cs", "share": 50}, "added_cations_1e14_per_cm2": {"Cs": 3.63, "Hg": 3.63}, "method": "Learned potentials made this structure. NEP89 quenched the two films, and PET-MAD relaxed them, and then, with every mass set to 25 u, melted the middle of the stack at 5000 K, held it at 3200 K for 4.5 ps, cooled it to 1400 K in 9 ps and then to 100 K, and relaxed it. r²SCAN at 500 eV (PAW, Γ point, dipole correction) then relaxed it for up to 12 steps, towards 0.12 eV/Å. Atoms tagged 0 stayed where the potentials put them, and those tagged 2 moved as one body. The undoped stacks' and crystalline oxides' values were calculated beforehand in the DFT code, with the same PAW files. A threshold shift is the vacuum step of a blank, which is the same stack with a layer of HfO₂, less this stack's.", "check_against_measurements": "This method missed its check: for six elements, differences between mean shifts were 0.32 V off, where 0.25 was allowed and predicting no change gives 0.44. That supports a large change's direction, and not its size. The other quantities are unchecked. No measured shift was compared for Cs. No measured shift was compared for Hg.", "limits": "There is no silicon channel, gate metal or fixed charge, and the layer was put at the interface by hand. The potentials have no explicit long-range electrostatics. PET-MAD's energies favour large dipoles more than r²SCAN's do, so it probably exaggerates differences between layers. The slab's free faces can set its gap. The melt's height is fixed by an assumed volume for each oxide, which the added thickness mostly repeats.", "note": "This is one small glass. Its step scatters from glass to glass by 0.6 to 1.2 V, depending on the layer, so only the mean of many is a prediction. A state's shares are as the DFT code divides it among the atoms, and another division would give other shares.", "zero_of_the_shifts": "The blank only adds HfO₂ to HfO₂, which should shift nothing, yet its vacuum step lies 0.26 ± 0.05 V from that of the stack with no layer, for an unknown cause. So the zero of these shifts is unsure by about that much, and those from the blank were mostly more negative than the measured ones.", "threshold_shift_of_all_cells_V": {"mean": -1.656, "standard_error": 0.107, "cells": 99, "mean_from_the_stack_with_no_layer": -1.392}, "r2SCAN": {"vacuum_step_hafnia_less_silica_eV": -0.127, "slab_gap_eV": 2.761, "highest_filled_state_shares": {"O": 0.95, "Si": 0.0, "Hf": 0.05, "Cs": 0.0, "Hg": 0.0}, "lowest_empty_state_shares": {"O": 0.5, "Si": 0.03, "Hf": 0.03, "Cs": 0.05, "Hg": 0.39}, "threshold_shift_V": -1.444, "largest_force_left_eV_per_angstrom": 0.109, "dopants": {"Cs": {"effective_coordination_number": 5.45, "oxygen_bond_angstrom": 3.139, "share_of_its_oxygens_on_Si": 0.5, "share_of_its_oxygens_on_Hf": 0.6}, "Hg": {"effective_coordination_number": 2.11, "oxygen_bond_angstrom": 2.016, "share_of_its_oxygens_on_Si": 0.38, "share_of_its_oxygens_on_Hf": 0.75}}, "Si_O_Si_bridges": 45, "oxygens_on_one_Si": 7, "O_O_bonds": 0}, "structure_from_the_learned_potentials": {"cell_angstrom": [10.5, 10.5, 30.0], "elements": "O Si Si O O Si Si O O Si O O O O O O Si Si O O O O O Si O O O O O Si O O Si Si Si O O O O O Si O Si O O Si O Si O O O O O O Si Si Si O Si O Si O O O O O Si Si Si O O O O O O O Hf O O Hf Hf O Hf O Hf O O Hf O O O Hf O O Hf O Hf O O Hf O O O O Hf O O O Hf Hf O O O Hf O Hf O Hf O O O Hf O Hf O Hf O O O Hf O O Hf O O Hf O Hf O O O Hf O O Cs Hg O O Cs Hg O O Cs Hg Cs Hg O O", "tags": "01110110100100100000110011110000010110001101001101000110001101001101100012212112121121211212222111121122221221122221211121122112121112212211212211111111111111", "positions_angstrom": [[3.617, 1.126, 7.551], [9.894, 2.886, 11.383], [6.004, 3.197, 14.613], [2.151, 3.912, 18.632], [2.63, 7.328, 5.724], [6.846, 5.967, 11.843], [1.647, 1.079, 10.763], [6.095, 4.151, 5.962], [7.593, 6.732, 15.779], [1.507, 3.139, 6.347], [9.418, 0.23, 6.178], [1.723, 8.212, 10.046], [2.141, 4.634, 6.108], [0.182, 6.115, 6.17], [5.828, 2.536, 13.082], [10.441, 2.784, 6.015], [6.279, 2.517, 6.152], [1.749, 6.162, 6.5], [7.219, 9.412, 7.03], [8.988, 1.961, 8.101], [2.003, 10.294, 11.707], [9.176, 3.224, 12.76], [2.459, 2.173, 5.451], [8.832, 9.543, 7.131], [5.669, 4.89, 12.017], [3.939, 8.567, 11.173], [7.459, 6.387, 13.249], [1.576, 7.835, 12.649], [9.32, 8.074, 6.735], [2.61, 7.685, 8.82], [4.846, 8.746, 6.491], [6.202, 2.205, 7.751], [6.778, 5.261, 6.952], [8.262, 5.742, 14.629], [9.443, 6.507, 7.106], [9.078, 1.645, 10.593], [3.629, 3.319, 11.755], [1.699, 2.822, 7.942], [9.465, 6.393, 8.738], [7.808, 2.2, 5.7], [10.311, 7.546, 12.745], [6.01, 7.246, 11.281], [3.26, 8.761, 6.268], [10.094, 6.809, 11.278], [5.09, 1.649, 5.435], [9.194, 1.832, 6.476], [2.986, 1.558, 10.021], [2.296, 8.696, 11.466], [9.324, 9.931, 8.63], [7.893, 5.538, 10.713], [3.969, 6.852, 9.134], [2.619, 8.9, 7.746], [6.53, 4.688, 8.452], [9.718, 8.98, 13.015], [5.248, 3.346, 11.785], [3.077, 2.262, 8.578], [6.088, 8.315, 7.397], [6.265, 6.781, 6.907], [9.435, 5.748, 10.259], [10.066, 4.222, 10.431], [3.602, 1.123, 5.92], [0.893, 2.212, 11.665], [8.343, 5.433, 6.607], [1.749, 6.509, 8.108], [6.23, 1.892, 15.581], [9.84, 6.428, 13.88], [5.746, 3.326, 8.829], [9.614, 0.94, 9.206], [4.971, 7.722, 10.159], [5.972, 8.356, 9.03], [3.092, 10.142, 5.418], [4.138, 3.494, 8.678], [4.436, 5.726, 19.862], [0.375, 7.97, 22.559], [0.424, 9.722, 24.514], [9.57, 9.395, 20.129], [1.79, 9.72, 23.039], [1.981, 7.804, 18.908], [9.487, 6.632, 20.254], [7.038, 2.713, 23.057], [7.891, 8.026, 20.278], [5.627, 0.968, 22.569], [5.313, 1.099, 17.195], [9.49, 1.91, 16.577], [9.63, 4.464, 24.149], [7.212, 4.275, 14.572], [8.482, 9.718, 24.579], [5.877, 4.557, 20.432], [1.393, 3.15, 16.2], [8.15, 4.463, 22.771], [6.88, 9.771, 20.873], [7.038, 6.214, 23.057], [3.225, 9.718, 24.573], [8.484, 6.217, 24.579], [1.789, 2.719, 23.036], [7.539, 7.632, 18.444], [3.091, 4.128, 16.438], [4.309, 0.545, 19.272], [7.047, 6.2, 21.007], [7.042, 9.715, 23.053], [1.533, 9.773, 20.916], [1.744, 2.278, 20.918], [5.668, 2.713, 24.53], [5.623, 4.463, 22.571], [1.788, 6.22, 23.039], [2.904, 7.97, 22.755], [7.443, 4.686, 19.004], [8.153, 7.965, 22.766], [9.628, 7.966, 24.149], [2.656, 5.814, 19.204], [9.214, 4.951, 15.802], [5.624, 7.959, 22.57], [8.483, 2.713, 24.582], [9.63, 0.967, 24.148], [5.669, 6.212, 24.53], [0.593, 7.992, 20.437], [0.373, 4.469, 22.557], [3.025, 2.156, 19.392], [6.767, 1.062, 18.504], [3.975, 2.517, 17.446], [0.426, 2.719, 24.515], [0.193, 2.874, 17.789], [4.62, 3.915, 15.089], [4.371, 4.467, 24.151], [5.668, 9.716, 24.52], [8.998, 4.437, 20.205], [10.11, 7.366, 17.211], [2.907, 0.968, 22.753], [9.7, 2.541, 19.848], [4.372, 7.966, 24.151], [3.27, 5.907, 17.267], [4.4, 9.939, 16.564], [0.257, 0.851, 20.448], [2.903, 4.472, 22.755], [0.424, 6.217, 24.515], [6.012, 1.077, 20.335], [0.378, 0.973, 22.557], [4.373, 0.966, 24.15], [1.2, 1.208, 18.627], [1.631, 6.254, 20.905], [8.155, 0.966, 22.762], [8.595, 6.129, 17.478], [3.226, 2.719, 24.566], [3.226, 6.22, 24.57], [7.3, 10.234, 12.136], [0.814, 6.424, 15.842], [9.953, 4.694, 18.438], [7.131, 2.834, 20.943], [8.422, 9.673, 16.452], [3.196, 8.974, 17.84], [5.956, 2.85, 10.387], [0.687, 0.746, 9.509], [4.856, 7.215, 14.899], [9.299, 2.699, 14.729], [1.355, 0.206, 14.659], [2.742, 4.44, 13.141], [2.346, 5.418, 14.832], [4.673, 2.882, 20.281]]}, "structure_after_r2SCAN": {"cell_angstrom": [10.5, 10.5, 30.0], "elements": "O Si Si O O Si Si O O Si O O O O O O Si Si O O O O O Si O O O O O Si O O Si Si Si O O O O O Si O Si O O Si O Si O O O O O O Si Si Si O Si O Si O O O O O Si Si Si O O O O O O O Hf O O Hf Hf O Hf O Hf O O Hf O O O Hf O O Hf O Hf O O Hf O O O O Hf O O O Hf Hf O O O Hf O Hf O Hf O O O Hf O Hf O Hf O O O Hf O O Hf O O Hf O Hf O O O Hf O O Cs Hg O O Cs Hg O O Cs Hg Cs Hg O O", "tags": "01110110100100100000110011110000010110001101001101000110001101001101100012212112121121211212222111121122221221122221211121122112121112212211212211111111111111", "positions_angstrom": [[3.617, 1.126, 7.551], [10.009, 2.878, 11.346], [6.568, 3.259, 14.445], [3.048, 4.236, 18.49], [2.63, 7.328, 5.724], [6.976, 5.98, 11.845], [1.701, 1.051, 10.742], [6.095, 4.151, 5.962], [8.022, 6.858, 15.692], [1.507, 3.139, 6.347], [9.418, 0.23, 6.178], [1.771, 8.264, 10.045], [2.141, 4.634, 6.108], [0.182, 6.115, 6.17], [6.327, 2.5, 12.975], [10.441, 2.784, 6.015], [6.279, 2.517, 6.152], [1.749, 6.162, 6.5], [7.219, 9.412, 7.03], [8.988, 1.961, 8.101], [2.094, 10.307, 11.712], [9.399, 3.256, 12.754], [2.459, 2.173, 5.451], [8.832, 9.543, 7.131], [5.837, 4.848, 12.032], [4.009, 8.575, 11.166], [7.652, 6.526, 13.174], [1.69, 7.819, 12.616], [9.32, 8.074, 6.735], [2.61, 7.685, 8.82], [4.846, 8.746, 6.491], [6.202, 2.205, 7.751], [6.778, 5.261, 6.952], [8.629, 5.846, 14.526], [9.443, 6.507, 7.106], [9.152, 1.642, 10.597], [3.907, 3.094, 11.922], [1.699, 2.822, 7.942], [9.465, 6.393, 8.738], [7.808, 2.2, 5.7], [10.461, 7.532, 12.597], [6.038, 7.173, 11.239], [3.26, 8.761, 6.268], [10.315, 6.695, 11.182], [5.09, 1.649, 5.435], [9.194, 1.832, 6.476], [3.033, 1.547, 10.006], [2.375, 8.719, 11.461], [9.324, 9.931, 8.63], [7.999, 5.519, 10.708], [3.969, 6.852, 9.134], [2.619, 8.9, 7.746], [6.53, 4.688, 8.452], [9.774, 8.935, 12.718], [5.512, 3.278, 11.8], [3.077, 2.262, 8.578], [6.088, 8.315, 7.397], [6.265, 6.781, 6.907], [9.53, 5.691, 10.22], [10.135, 4.16, 10.321], [3.602, 1.123, 5.92], [1.006, 2.225, 11.606], [8.343, 5.433, 6.607], [1.749, 6.509, 8.108], [6.97, 2.038, 15.437], [10.07, 6.437, 13.754], [5.746, 3.326, 8.829], [9.651, 0.937, 9.202], [4.995, 7.697, 10.154], [5.972, 8.356, 9.03], [3.092, 10.142, 5.418], [4.138, 3.494, 8.678], [5.365, 6.104, 19.684], [1.391, 8.307, 22.392], [1.44, 10.058, 24.347], [10.526, 9.73, 19.992], [2.806, 10.057, 22.872], [2.775, 8.063, 18.655], [10.446, 6.964, 20.111], [8.054, 3.05, 22.891], [8.839, 8.351, 20.112], [6.643, 1.305, 22.402], [6.158, 1.332, 17.136], [10.345, 2.095, 16.519], [10.646, 4.801, 23.983], [7.678, 4.409, 14.377], [9.498, 10.054, 24.412], [6.758, 4.896, 20.282], [2.143, 3.492, 16.086], [9.166, 4.8, 22.604], [7.867, 10.118, 20.705], [8.054, 6.551, 22.89], [4.241, 10.055, 24.407], [9.5, 6.554, 24.412], [2.805, 3.056, 22.87], [8.394, 7.952, 18.311], [3.864, 4.392, 16.356], [5.255, 0.858, 19.138], [8.062, 6.466, 20.834], [8.058, 10.052, 22.886], [2.517, 10.098, 20.73], [2.706, 2.607, 20.772], [6.684, 3.05, 24.363], [6.639, 4.8, 22.404], [2.804, 6.557, 22.872], [3.92, 8.307, 22.588], [8.263, 5.0, 18.815], [9.169, 8.302, 22.599], [10.644, 8.303, 23.982], [3.58, 6.133, 19.03], [9.622, 5.049, 15.706], [6.64, 8.296, 22.404], [9.499, 3.05, 24.416], [10.646, 1.303, 23.981], [6.685, 6.548, 24.363], [1.536, 8.313, 20.298], [1.389, 4.805, 22.391], [3.945, 2.465, 19.255], [7.692, 1.399, 18.345], [4.806, 2.769, 17.288], [1.442, 3.056, 24.348], [0.988, 3.152, 17.71], [5.152, 3.931, 14.868], [5.388, 4.804, 23.985], [6.684, 10.052, 24.354], [9.848, 4.777, 20.064], [10.71, 7.554, 16.856], [3.923, 1.304, 22.586], [10.657, 2.89, 19.754], [5.388, 8.303, 23.985], [4.161, 6.202, 17.081], [5.261, 10.191, 16.427], [1.196, 1.139, 20.312], [3.919, 4.809, 22.588], [1.44, 6.554, 24.349], [6.984, 1.413, 20.184], [1.394, 1.31, 22.39], [5.389, 1.303, 23.983], [2.114, 1.53, 18.484], [2.632, 6.614, 20.744], [9.171, 1.302, 22.596], [9.203, 6.307, 17.299], [4.242, 3.055, 24.399], [4.242, 6.557, 24.404], [7.401, 10.125, 11.993], [1.462, 6.603, 15.649], [10.741, 4.991, 18.261], [8.108, 3.201, 20.765], [9.149, 9.806, 16.002], [4.055, 9.226, 17.684], [6.064, 2.817, 10.336], [0.729, 0.71, 9.489], [5.383, 7.596, 14.738], [9.862, 2.834, 14.703], [2.506, 0.872, 14.798], [3.154, 4.489, 13.151], [3.029, 5.715, 14.707], [5.614, 3.206, 20.108]]}, "run_times": ["melt and quench of 2 cells with the learned potential PET-MAD, 64 runs (158 atoms): 2,548 to 8,130 s each on 4 vCPUs (AMD EPYC, Intel Xeon).", "r²SCAN relaxation, 119 runs (158 atoms): 164 to 1,508 s each on 16 vCPUs (AMD EPYC, Intel Xeon).", "HSE06 single point, 3 runs (158 atoms): 474 to 675 s each on 16 vCPUs (AMD EPYC)."]}